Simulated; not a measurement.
{"formula": "TaV2Ga2", "space_group": "C2/m", "property": "optical response and colour of a metal", "method": {"name": "r²SCAN", "program": "dft", "known_error": "In our tests on 21 metals, its reflectance near 633 nm missed the measured one by 4 percentage points in the median, but by 19 to 28 in copper, TiN and AuAl₂, and in an earlier test by 38 in VN."}, "notes": ["The spectrum is that of independent particles, without local fields or spin–orbit coupling. The free electrons' damping isn't calculated, but taken as 0.1 eV. The transitions between bands are smeared by 0.1 eV, and their lifetimes, which would smooth peaks and dips, are left out.", "A reflectance is a flat surface's at normal incidence, and the colour is that of its mirror reflection in daylight. They and ε are means over polarisations. The film is free-standing and has that mean ε, and the sunlight is AM1.5G. The sphere is far smaller than the wavelength, and a value for a range is a mean over photon energy.", "The lowest plasmon is taken as the first energy at which ε₁ rises through zero with an ε₂ under 2, or under 5 if that zero is sharp. The strongest peak of energy loss can lie far higher. Over 8 eV ε₁ often grazes zero, so the plasmon can be many eV wide, and another zero could have counted. Its energy hasn't been tested against measurement."], "values": {"unscreened_plasma_energy_of_free_electrons_eV": 3.44, "least_unscreened_plasma_energy_over_polarisations_eV": 2.75, "polarisation_of_plasmon_and_onset": "in the direction in which the crystal conducts best", "lowest_plasmon_eV": 19.09, "interband_onset_eV": null, "reflectance_percent": {"450 nm": 52, "550 nm": 52, "633 nm": 55, "650 nm": 55}, "permittivity_at_633_nm": {"ε1": 2.4, "ε2": 24}, "interband_ε2": {"0.5 eV": 52, "0.75 eV": 45, "1 eV": 38, "1.25 eV": 35, "1.5 eV": 31, "2 eV": 23, "3 eV": 20, "5 eV": 11}, "colour_CIELAB": {"L*": 78, "a*": 1, "b*": 0, "C*": 1}, "sunlight_absorbed_by_an_opaque_piece_percent": 43, "daylight_through_a_10_nm_film_percent": 20, "width_of_hyperbolic_range_eV": 0.0, "absorption_of_a_small_sphere_in_water_um2_per_um3": {"400 to 700 nm": 11, "700 to 1350 nm": 4.2}, "mean_interband_ε2_from_800_to_2500_nm": 40}, "structure": {"cell": {"a": 8.975, "b": 3.417, "c": 6.569, "beta": 132.66}, "sites": [["Ta", "2a", 0, 0, 0], ["V", "4i", 0.4001, 0, 0.6133], ["Ga", "4i", 0.1853, 0, 0.7724]], "relaxed_in": "r²SCAN", "starting_structure": "a calculated one from the Alexandria database"}, "ground_state": {"method": "r²SCAN", "program": "dft", "energy_above_hull_meV_per_atom": 101, "magnetic_order": "none"}, "notes_on_the_results": {"notes": ["The free electrons' plasma energy is 3.44 eV (3.8 nearly perpendicular to the ab plane, 3.7 along b and 2.8 at 5° from a). The plasmon is given for light polarised in the direction in which the crystal conducts best. That polarisation's ε₁ first rises through zero at 0.60 eV, but with an ε₂ of 60 that is too damped to count as a plasmon. The lowest zero that is sharp, or has little loss, is the plasmon at 19.09 eV.", "For light polarised in the direction in which the crystal conducts best, the ε₂ of the transitions between bands is already over 1 at 0.3 eV, the lowest energy that is looked at, so no onset is given. A clear window, in which it stays under 1 just above the plasmon, is looked for only where the plasmon lies under 5 eV.", "At 633 nm, by axis, ε is −3.5 + 27i at 32° from c, 4.4 + 19i at 11° from a and 6.2 + 25i along b. Depending on the polarisation, the reflectance runs from 50 to 61%, a contrast of 11 points.", "The absorption of a small sphere of it in water has no strong, clear peak between 0.5 and 5 eV, but rises to 48 μm² per μm³ by 5 eV. The sphere's plasmon needs ε₁ near −3.5 and a small ε₂.", "From 2.59 eV to 3.68 eV, ε₁ is negative for one polarisation and positive for another, and that is the widest of several such stretches. But to count as hyperbolic it has to be larger in size than ε₂ in both, and no such range is 0.05 eV wide. Within that stretch it comes nearest at 3.18 eV, where ε is −4.7 + 20i nearly perpendicular to the ab plane and 4.4 + 18i at 9° from a."]}, "run_times": {"this_property": ["r²SCAN single point with independent-particle optics (5 atoms, 900 k-points, 450-point k-mesh for the optics, 72 bands, k·p interpolation between the k-points): 68 s on 4 vCPUs (Intel Xeon)."]}}